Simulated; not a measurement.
{"formula": "BiAl2S4", "space_group": "P4/nnc", "property": "orbital make-up of the electronic states", "method": {"name": "r²SCAN, with Löwdin's projections of the states", "program": "our DFT code", "known_error": "In our tests on 61 crystals, our DFT code and VASP agreed within 0.05 eV on a centre and 1 point on a share nine times in ten, but another choice of orbitals often changes a share by 10 to 60% of itself, and typically moves a centre by 0.1 eV, or by 0.3 for an early metal's d and 0.7 for a metal's p."}, "notes": ["Our DFT code projects the states on free atoms' orbitals, made orthogonal by Löwdin's method, and our own script averages over energy, so counts and shares are approximate.", "A shell's centre is the mean energy of the middle 80% of its filled states, over all its element's atoms, and its marks are the means around their 10% and 90% points. Its count includes its share of the bonds, so a formally empty shell has one too.", "Energies are from the valence-band top, and states are counted down to −17 eV. A shell may have gaps between its marks, so its centre is a mean and needn't be a level. Weight in a distant band can pull a mark far out, and the centre too.", "The shares of the highest filled and the lowest empty state are means over any states that are degenerate with them. Those within 0.3 eV can differ, since a flatter band nearby can outweigh that state.", "The rest of the states lies in shells that aren't named, such as most elements' outer s, or in no orbital, as between the atoms.", "These states are calculated without spin–orbit coupling, which would split Bi 6p.", "The remaining notes are on the crystal's structure and ground state.", "Without spin–orbit coupling, the gap in r²SCAN of a compound of Pb, Bi or Po can be far wider than the real one, as it is in PbTe and Bi₂Te₃.", "With spin–orbit coupling a gap in r²SCAN is usually too narrow, so it needn't be nearer the real one than the gap without."], "structure": {"origin_choice": 2, "cell": {"a": 7.62, "c": 11.948}, "sites": [["Bi", "4e", 0.25, 0.25, 0.1189], ["Al", "4c", 0.25, 0.75, 0.75], ["Al", "4d", 0.25, 0.75, 0], ["S", "16k", 0.0896, 0.5943, 0.6251]], "relaxed_in": "r²SCAN", "starting_structure": "a calculated one from the Materials Project"}, "values": {"filled_shells": {"Bi 6s": {"electrons_per_atom": 1.9, "centre_eV": -9.5, "lower_mark_eV": -12.3, "upper_mark_eV": -3.9}, "Bi 6p": {"electrons_per_atom": 2.4, "centre_eV": null, "lower_mark_eV": null, "upper_mark_eV": -0.2}, "Al 3p": {"electrons_per_atom": 1.6, "centre_eV": null, "lower_mark_eV": null, "upper_mark_eV": -1.7}, "S 3p": {"electrons_per_atom": 4.7, "centre_eV": -2.21, "lower_mark_eV": -4.6, "upper_mark_eV": -0.7}}, "shares_within_0.3_eV_of_the_valence_band_top_percent": {"S 3p": 47, "Bi 6p": 43, "Bi 6s": 6, "Al 3p": 2, "the rest": 2}, "shares_within_0.3_eV_of_the_conduction_band_bottom_percent": {"Bi 6p": 65, "S 3p": 14, "Al 3p": 8, "Bi 6s": 1, "the rest": 12}, "shares_of_the_highest_filled_state_percent": {"S 3p": 66, "Bi 6p": 25, "Bi 6s": 6, "the rest": 2}, "shares_of_the_lowest_empty_state_percent": {"Bi 6p": 70, "Al 3p": 9, "S 3p": 8, "Bi 6s": 1, "the rest": 12}}, "ground_state": {"method": "r²SCAN", "program": "our DFT code", "energy_above_hull_meV_per_atom": 0, "magnetic_order": "none"}, "notes_on_the_results": {"notes": ["Part of Bi 6p lies far down, among the s bands, which pull its lower mark down to −8.0 eV, and can pull its centre too, which comes out at −2.31 eV, so neither is given as a value.", "Part of Al 3p lies far down, among the s bands, which pull its lower mark down to −12.7 eV, and can pull its centre too, which comes out at −6.45 eV, so neither is given as a value."]}, "run_times": {"this_property": ["Our DFT code, r²SCAN single point with density of states (28 atoms, 48 k-points, 320-point k-mesh for the density of states): 36 s on 16 vCPUs (AMD EPYC)."]}}